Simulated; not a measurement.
{"material": "amorphous Sn₁O₁.₄₅N₀.₃₆ on monolayer WS₂", "family": "amorphous insulators on monolayer channels", "design": {"channel": "WS2", "host": "Sn", "guest": null, "share": 0.5, "nitrogen": 0.2}, "method": "Our DFT code. PAW at 500 eV. The learned potential PET-MAD quenches 16 films of the insulator, with some water on their faces, and lays one sheet on each. r²SCAN+rVV10 relaxes these periodic stacks for up to about eight steps. They line up the two sides' potentials in r²SCAN. The insulator's edges are medians over six cells of the glass alone, which PET-MAD quenches and r²SCAN relaxes, from PBE0 with 1/ε∞ of exact exchange in a snapshot of their vibrations. The channel's are HSE06's, with spin–orbit shifts. VASP gives ε∞, the channel's lattice and those shifts.", "check_against_measurements": {"summary": "This method failed its check, against 20 barriers for holes by photoemission on MoS₂ and WS₂ of one or more layers. A change of insulator was 1.31 eV off (root mean square), where 0.5 was allowed and predicting no change gives 1.28. The values were 1.0 eV off, and the worst, one each of TiO₂ and ZnO, 2.5 eV. Three changes of channel on silica were 0.95 eV off, against 0.57. Six conduction edges by internal photoemission were from 0.4 eV too low to 1.4 eV too high. These figures are from before hydrogen was tethered to the anions in the melt. The channel's gap, which the barrier for electrons subtracts, is unchecked, as are the density, the permittivity and the bonds.", "properties": {}}, "no_result": "Only 2 of the 6 cells of the glass could be calculated.", "run_times": ["r²SCAN and HSE06 on the channel in our DFT code, 2 runs (3 to 12 atoms): 22 to 28 s each on 16 vCPUs (AMD EPYC, Intel Xeon).", "melt, quench and vibrations of the glass with PET-MAD, 6 runs (110 atoms): 2,445 to 3,132 s each on 4 vCPUs (AMD EPYC).", "r²SCAN relaxation of the glass in our DFT code, 5 runs (110 atoms): 276 to 1,121 s each on 16 vCPUs (AMD EPYC, Intel Xeon).", "levels of the glass in our DFT code, once with HSE06 and twice with dielectric-dependent PBE0, 2 runs (110 atoms): 325 to 463 s each on 16 vCPUs (AMD EPYC, Intel Xeon).", "r²SCAN relaxation of the glass in our DFT code, with no result: 276 s on 16 vCPUs (Intel Xeon).", "melt and quench of the film with PET-MAD, 16 runs (136 atoms): 928 to 2,143 s each on 4 vCPUs (AMD EPYC, Intel Xeon).", "relaxation of the sheet on the film with PET-MAD and D3, 16 runs (172 atoms): 557 to 774 s each on 4 vCPUs (AMD EPYC).", "r²SCAN+rVV10 relaxation of the stack in our DFT code, 16 runs (172 atoms): 73 to 237 s each on 16 vCPUs (AMD EPYC, Intel Xeon)."]}